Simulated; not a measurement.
{"formula": "PbSO4", "space_group": "Pnma", "property": "Bader charges", "method": {"name": "r²SCAN, with Bader's analysis of the density", "program": "our DFT code", "known_error": "In our tests on over 100 crystals, our DFT code's and VASP's mean charges of an element differed by 0.01 e in the median, and by about 0.3 e at most, in perchlorates, where our DFT code's match a calculation with all the electrons."}, "notes": ["A Bader charge is not an oxidation state: in a salt it's usually smaller, and in an alloy it also counts how the atoms share the space.", "Our own script averages the atoms' charges, and gives any maximum of the density on a bond between two like atoms of a non-metal or metalloid to those atoms.", "The values leave out spin–orbit coupling.", "The remaining notes are on the crystal's structure and ground state.", "The gap in r²SCAN is typically 20 to 30% too narrow, by our tests.", "With spin–orbit coupling a gap in r²SCAN is usually too narrow, so it needn't be nearer the real one than the gap without."], "structure": {"cell": {"a": 8.456, "b": 5.417, "c": 6.983}, "sites": [["Pb", "4c", 0.1914, 0.25, 0.1696], ["S", "4c", 0.065, 0.25, 0.6822], ["O", "4c", 0.1957, 0.25, 0.5408], ["O", "4c", 0.4087, 0.25, 0.9081], ["O", "8d", 0.0815, 0.0264, 0.806]], "relaxed_in": "r²SCAN", "starting_structure": "a measured one from the Crystallography Open Database"}, "values": {"mean_charges_e": {"Pb": 1.62, "S": 4.06, "O": -1.42}, "mean_basin_volumes_Å3": {"Pb": 20.4, "S": 3.4, "O": 14.0}}, "ground_state": {"method": "r²SCAN", "program": "our DFT code", "energy_above_hull_meV_per_atom": 0, "magnetic_order": "none"}, "run_times": {"this_property": ["Our DFT code, r²SCAN single point with Bader charges (24 atoms, 120 k-points): 41 s on 4 vCPUs (AMD EPYC)."]}}